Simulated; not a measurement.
{"series": "Core levels after adsorption of WF6 on α-Al₂O₃(0001)", "what_changes": "how the surface is ended", "about": "These values are gathered from the members' own records, and the series may have further members that aren't given here. A pair of members is compared in the methods that have both. The methods disagree on it if two put it in opposite orders, each by more than any stated margin, and it's otherwise too close to tell if one is within that margin. Signs are counted likewise. A percentage is null where the mean size is within the margin. Agreement between methods doesn't show that they're right.", "quantities": [{"quantity": "F 1s binding energy from the clean face's vacuum level, in eV", "methods_and_checks": ["Plane-wave PAW DFT in VASP 6.6.1, as the difference of total energies with and without a core hole, corrected on a surface for the hole's periodic images. Each functional takes the same structure, which r²SCAN+rVV10 in our DFT code relaxed, mostly from a learned potential's proposal. Each element's binding energies are tied to one measured line, so the functionals' agreement on their size shows little, and it's their changes between members that test them. The runs have a frozen core, and on our test molecules r²SCAN's 2p shifts of Al, Si, P and S were on average 6 to 7% larger than all-electron PySCF's, by up to 0.6 eV, and some metals' were off by as large a share or more. A small shift whose initial- and final-state parts nearly cancel can be off by a larger one. A member with unlike atoms of an element gives the sort that its note names. Unless the quantity names an element, that atom can be of another element from one member to the next, as the one that binds comes first. Outside metals each face has its own zero, its vacuum level, so a change of binding energy between faces includes that of their potentials, and spectra wouldn't show it as it stands. Members can differ in their site and coverage, and their own records have the known errors."], "members": [{"member": "bare α-Al₂O₃(0001)", "note": "1s of F in WF6, bonded to W, and to Al of the surface; the mean of 1 at 691.28 and 1 at 691.65 in r²SCAN; its own record has a doubt; its sort is unchecked against measurements", "r²SCAN": 691.47, "HSE06": 691.44, "PBEsol": 691.4}, {"member": "hydroxylated α-Al₂O₃(0001), with 15.3 bridging OH per nm²", "note": "1s of F in WF6, bonded to W; the mean of 5 at 689.33 and 1 at 690.00 in r²SCAN; its own record has a doubt; its sort is unchecked against measurements. At least one line's energy was slow to settle, probably as electrons drifted into a level that the hole pulls down, so every functional's value may include some or all of that transfer. At least one line's values, but for PBEsol's, are from a second start, which stops sooner, with less transfer of electrons, and where a transfer is real the first may be the better.", "r²SCAN": 689.44, "HSE06": 689.5, "PBEsol": 689.41}], "agreement": {"margin": 0.1, "all methods": {"on_each_member's_sign": {"agree": 2, "disagree": 0}, "on_each_pair's_order": {"agree": 1, "disagree": 0}}, "HSE06 against r²SCAN": {"on_each_member's_sign": {"agree": 2, "disagree": 0}, "on_each_pair's_order": {"agree": 1, "disagree": 0}, "mean_difference": 0.015, "mean_absolute_difference_as_percent_of_the_mean_size": 0.0, "mean_absolute_difference_in_changes_between_members_as_percent_of_their_mean_size": 4.4}, "PBEsol against r²SCAN": {"on_each_member's_sign": {"agree": 2, "disagree": 0}, "on_each_pair's_order": {"agree": 1, "disagree": 0}, "mean_difference": -0.05, "mean_absolute_difference_as_percent_of_the_mean_size": 0.0, "mean_absolute_difference_in_changes_between_members_as_percent_of_their_mean_size": 2.0}}}, {"quantity": "shift from free WF6's F bonded to W, in eV", "methods_and_checks": ["Plane-wave PAW DFT in VASP 6.6.1, as the difference of total energies with and without a core hole, corrected on a surface for the hole's periodic images. Each functional takes the same structure, which r²SCAN+rVV10 in our DFT code relaxed, mostly from a learned potential's proposal. Each element's binding energies are tied to one measured line, so the functionals' agreement on their size shows little, and it's their changes between members that test them. The runs have a frozen core, and on our test molecules r²SCAN's 2p shifts of Al, Si, P and S were on average 6 to 7% larger than all-electron PySCF's, by up to 0.6 eV, and some metals' were off by as large a share or more. A small shift whose initial- and final-state parts nearly cancel can be off by a larger one. A member with unlike atoms of an element gives the sort that its note names. Unless the quantity names an element, that atom can be of another element from one member to the next, as the one that binds comes first. Outside metals each face has its own zero, its vacuum level, so a change of binding energy between faces includes that of their potentials, and spectra wouldn't show it as it stands. Members can differ in their site and coverage, and their own records have the known errors."], "members": [{"member": "bare α-Al₂O₃(0001)", "note": "1s of F in WF6, bonded to W, and to Al of the surface; the mean of 1 at -2.11 and 1 at -1.74 in r²SCAN; counted from free WF6's F bonded to W; its own record has a doubt; its sort is unchecked against measurements", "r²SCAN": -1.93, "HSE06": -2.01, "PBEsol": -1.94}, {"member": "hydroxylated α-Al₂O₃(0001), with 15.3 bridging OH per nm²", "note": "1s of F in WF6, bonded to W; the mean of 5 at -4.07 and 1 at -3.40 in r²SCAN; counted from free WF6's F bonded to W; its own record has a doubt; its sort is unchecked against measurements. At least one line's energy was slow to settle, probably as electrons drifted into a level that the hole pulls down, so every functional's value may include some or all of that transfer. At least one line's values, but for PBEsol's, are from a second start, which stops sooner, with less transfer of electrons, and where a transfer is real the first may be the better.", "r²SCAN": -3.95, "HSE06": -3.96, "PBEsol": -3.93}], "agreement": {"margin": 0.1, "all methods": {"on_each_member's_sign": {"agree": 2, "disagree": 0}, "on_each_pair's_order": {"agree": 1, "disagree": 0}}, "HSE06 against r²SCAN": {"on_each_member's_sign": {"agree": 2, "disagree": 0}, "on_each_pair's_order": {"agree": 1, "disagree": 0}, "mean_difference": -0.045, "mean_absolute_difference_as_percent_of_the_mean_size": 1.5, "mean_absolute_difference_in_changes_between_members_as_percent_of_their_mean_size": 3.5}, "PBEsol against r²SCAN": {"on_each_member's_sign": {"agree": 2, "disagree": 0}, "on_each_pair's_order": {"agree": 1, "disagree": 0}, "mean_difference": 0.005, "mean_absolute_difference_as_percent_of_the_mean_size": 0.5, "mean_absolute_difference_in_changes_between_members_as_percent_of_their_mean_size": 1.5}}}, {"quantity": "shift from the substrate's own line, of a surface atom that the species has changed, in eV", "methods_and_checks": ["Plane-wave PAW DFT in VASP 6.6.1, as the difference of total energies with and without a core hole, corrected on a surface for the hole's periodic images. Each functional takes the same structure, which r²SCAN+rVV10 in our DFT code relaxed, mostly from a learned potential's proposal. Each element's binding energies are tied to one measured line, so the functionals' agreement on their size shows little, and it's their changes between members that test them. The runs have a frozen core, and on our test molecules r²SCAN's 2p shifts of Al, Si, P and S were on average 6 to 7% larger than all-electron PySCF's, by up to 0.6 eV, and some metals' were off by as large a share or more. A small shift whose initial- and final-state parts nearly cancel can be off by a larger one. A member with unlike atoms of an element gives the sort that its note names. Unless the quantity names an element, that atom can be of another element from one member to the next, as the one that binds comes first. Outside metals each face has its own zero, its vacuum level, so a change of binding energy between faces includes that of their potentials, and spectra wouldn't show it as it stands. Members can differ in their site and coverage, and their own records have the known errors."], "members": [{"member": "bare α-Al₂O₃(0001)", "note": "1s of surface O bonded to 2 Al, and to W of the species; its own record has a doubt; its sort is unchecked against measurements. Its energy was slow to settle, probably as electrons drifted into a level that the hole pulls down, so every functional's value may include some or all of that transfer.", "r²SCAN": 1.87, "HSE06": 2.02, "PBEsol": 1.77}, {"member": "hydroxylated α-Al₂O₃(0001), with 15.3 bridging OH per nm²", "note": "1s of surface O bonded to H and Al, and to W of the species; its own record has a doubt; its sort is unchecked against measurements", "r²SCAN": 2.31, "HSE06": 2.41, "PBEsol": 2.16}], "agreement": {"margin": 0.1, "all methods": {"on_each_member's_sign": {"agree": 2, "disagree": 0}, "on_each_pair's_order": {"agree": 1, "disagree": 0}}, "HSE06 against r²SCAN": {"on_each_member's_sign": {"agree": 2, "disagree": 0}, "on_each_pair's_order": {"agree": 1, "disagree": 0}, "mean_difference": 0.125, "mean_absolute_difference_as_percent_of_the_mean_size": 6.0, "mean_absolute_difference_in_changes_between_members_as_percent_of_their_mean_size": 11.4}, "PBEsol against r²SCAN": {"on_each_member's_sign": {"agree": 2, "disagree": 0}, "on_each_pair's_order": {"agree": 1, "disagree": 0}, "mean_difference": -0.125, "mean_absolute_difference_as_percent_of_the_mean_size": 6.0, "mean_absolute_difference_in_changes_between_members_as_percent_of_their_mean_size": 11.4}}}]}